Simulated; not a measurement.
{"material": "amorphous SiO₂/largely crystalline HfO₂ with an oxide layer of 75% Ce and 25% Ta", "family": "dipole layers between amorphous silica and largely crystalline hafnia", "design": {"dopant": "Ce", "codopant": "Ta", "share": 25}, "added_cations_1e14_per_cm2": {"Ce": 5.44, "Ta": 1.81}, "method": "Learned potentials made this structure. NEP89 quenched the two films, and PET-MAD relaxed them, and then, with every mass set to 25 u, melted the middle of the stack at 5000 K, held it at 3200 K for 4.5 ps, cooled it to 1400 K in 9 ps and then to 100 K, and relaxed it. r²SCAN at 500 eV (PAW, Γ point, dipole correction) then relaxed it for up to 12 steps, towards 0.12 eV/Å. Atoms tagged 0 stayed where the potentials put them, and those tagged 2 moved as one body. The undoped stacks' and crystalline oxides' values were calculated beforehand in the DFT code, with the same PAW files. A threshold shift is the vacuum step of a blank, which is the same stack with a layer of HfO₂, less this stack's.", "check_against_measurements": "This method missed its check: for six elements, differences between mean shifts were 0.32 V off, where 0.25 was allowed and predicting no change gives 0.44. That supports a large change's direction, and not its size. The other quantities are unchecked. No measured shift was compared for Ce.", "limits": "There is no silicon channel, gate metal or fixed charge, and the layer was put at the interface by hand. The potentials have no explicit long-range electrostatics. PET-MAD's energies favour large dipoles more than r²SCAN's do, so it probably exaggerates differences between layers. The slab's free faces can set its gap. The melt's height is fixed by an assumed volume for each oxide, which the added thickness mostly repeats.", "note": "This is one small glass. Its step scatters from glass to glass by 0.6 to 1.2 V, depending on the layer, so only the mean of many is a prediction. A state's shares are as the DFT code divides it among the atoms, and another division would give other shares.", "zero_of_the_shifts": "The blank only adds HfO₂ to HfO₂, which should shift nothing, yet its vacuum step lies 0.26 ± 0.05 V from that of the stack with no layer, for an unknown cause. So the zero of these shifts is unsure by about that much, and those from the blank were mostly more negative than the measured ones.", "threshold_shift_of_all_cells_V": {"mean": -0.373, "standard_error": 0.055, "cells": 120, "mean_from_the_stack_with_no_layer": -0.098}, "r2SCAN": {"vacuum_step_hafnia_less_silica_eV": -1.026, "slab_gap_eV": 0.447, "highest_filled_state_shares": {"O": 0.95, "Si": 0.0, "Hf": 0.04, "Ce": 0.01, "Ta": 0.0}, "lowest_empty_state_shares": {"O": 0.05, "Si": 0.0, "Hf": 0.0, "Ce": 0.95, "Ta": 0.0}, "threshold_shift_V": 0.058, "largest_force_left_eV_per_angstrom": 0.084, "dopants": {"Ce": {"effective_coordination_number": 5.49, "oxygen_bond_angstrom": 2.274, "share_of_its_oxygens_on_Si": 0.25, "share_of_its_oxygens_on_Hf": 0.79}, "Ta": {"effective_coordination_number": 4.91, "oxygen_bond_angstrom": 1.928, "share_of_its_oxygens_on_Si": 0.1, "share_of_its_oxygens_on_Hf": 0.7}}, "Si_O_Si_bridges": 42, "oxygens_on_one_Si": 13, "O_O_bonds": 0}, "structure_from_the_learned_potentials": {"cell_angstrom": [10.5, 10.5, 30.0], "elements": "O O O Si O O Si O O Si Si Si O O Si Si O Si O Si O Si Si Si O O Si O Si O O O Si Si O O Si O O Si O O Si O O O O O O O O O O Si O Si Si O O Si O O O O O O O O Si O O O O Hf Hf O O O O O O O O Hf Hf O O Hf O O O Hf O O O O Hf Hf O O O O Hf O Hf O O O Hf O Hf Hf O O O O O Hf Hf Hf O O O Hf Hf O O Hf O Hf O O O Hf O Hf O O O O Hf O Hf O O O O O O O O Ce O O Ce O Ce O Ta Ce O O O Ce O Ta O Ce O", "tags": "0110111100111100010000100000110111010111101111010000110011100111100010102121122122212112121111111122221112222122121112211221221112222211211222111111111111111111111111111", "positions_angstrom": [[9.99, 1.163, 5.552], [0.311, 9.214, 12.001], [1.165, 9.858, 15.347], [6.334, 0.602, 7.342], [10.117, 4.596, 12.527], [10.205, 8.142, 20.64], [8.501, 10.38, 15.018], [5.317, 8.28, 13.442], [8.33, 4.993, 8.045], [7.31, 4.896, 9.309], [0.499, 1.905, 9.452], [4.603, 8.772, 10.077], [8.469, 9.367, 10.776], [10.372, 3.076, 10.372], [10.016, 8.405, 7.933], [2.273, 7.023, 7.162], [2.165, 5.665, 6.264], [6.293, 2.426, 10.886], [5.89, 4.426, 8.628], [10.462, 2.546, 6.341], [2.137, 4.033, 8.333], [7.879, 7.685, 6.119], [4.721, 5.98, 10.994], [8.198, 4.75, 6.428], [9.816, 9.944, 7.432], [5.176, 10.099, 6.79], [4.969, 8.501, 7.012], [7.59, 0.715, 6.324], [3.41, 1.194, 10.479], [6.048, 3.018, 12.345], [8.616, 7.689, 7.556], [6.166, 6.226, 14.866], [10.076, 4.6, 10.872], [9.144, 5.241, 13.658], [2.608, 6.528, 8.687], [7.318, 3.346, 10.065], [9.007, 10.452, 6.107], [3.933, 3.112, 13.898], [3.614, 4.933, 10.442], [7.162, 10.187, 10.293], [3.661, 10.089, 10.12], [3.49, 7.952, 6.568], [0.702, 0.936, 15.227], [6.279, 5.97, 10.443], [10.422, 8.424, 9.487], [4.816, 1.99, 10.23], [8.546, 9.016, 5.355], [2.549, 7.326, 13.713], [6.987, 0.029, 8.707], [0.841, 7.789, 7.211], [8.214, 6.169, 5.585], [1.482, 3.083, 5.98], [2.131, 1.686, 9.589], [3.276, 1.697, 13.579], [6.249, 7.796, 6.274], [5.566, 3.624, 7.229], [2.294, 5.175, 9.505], [1.824, 1.651, 14.327], [10.367, 0.524, 10.028], [2.477, 4.132, 6.749], [10.492, 2.224, 7.924], [7.078, 1.023, 11.141], [4.077, 7.48, 10.883], [6.025, 9.133, 10.798], [4.896, 5.799, 12.647], [5.664, 2.043, 7.542], [4.088, 3.887, 6.601], [4.992, 8.235, 8.601], [10.092, 9.55, 10.607], [6.736, 4.058, 6.181], [0.962, 5.358, 10.387], [9.41, 3.754, 5.998], [3.537, 0.454, 22.631], [0.434, 8.86, 17.152], [2.124, 5.71, 23.116], [0.563, 1.585, 16.709], [3.456, 7.65, 19.447], [8.745, 2.212, 24.596], [8.747, 9.208, 24.597], [2.098, 5.642, 20.968], [1.009, 0.461, 22.831], [6.26, 3.962, 22.831], [0.687, 9.212, 24.643], [4.998, 7.424, 20.663], [10.041, 0.46, 24.223], [0.468, 7.24, 15.865], [4.373, 0.067, 19.017], [2.125, 9.21, 23.116], [6.997, 3.574, 18.157], [8.746, 5.712, 24.598], [4.727, 2.056, 20.545], [3.702, 3.851, 20.561], [7.362, 2.107, 21.034], [4.58, 5.265, 17.815], [10.066, 4.164, 18.486], [0.565, 7.025, 18.406], [3.121, 0.52, 20.497], [5.661, 4.155, 13.854], [8.788, 7.455, 22.639], [3.495, 9.208, 24.589], [8.789, 0.456, 22.64], [0.687, 2.211, 24.644], [10.357, 5.56, 16.962], [7.696, 9.474, 20.835], [0.854, 2.527, 18.456], [6.261, 0.463, 22.831], [3.536, 3.958, 22.633], [1.008, 3.96, 22.828], [4.789, 7.46, 24.218], [8.47, 6.28, 17.68], [7.377, 9.212, 23.124], [2.123, 2.212, 23.116], [7.789, 5.784, 20.719], [5.935, 2.211, 24.644], [1.473, 0.73, 19.272], [9.852, 2.022, 19.8], [2.336, 9.093, 17.615], [4.788, 0.46, 24.216], [10.041, 3.96, 24.222], [6.184, 0.486, 20.343], [2.253, 2.317, 21.085], [1.01, 7.46, 22.83], [6.262, 7.462, 22.833], [5.624, 9.858, 14.816], [4.789, 3.96, 24.217], [5.935, 5.71, 24.645], [4.256, 2.529, 16.853], [4.253, 8.943, 17.878], [4.912, 5.414, 20.734], [7.375, 2.212, 23.123], [3.494, 2.209, 24.586], [3.496, 5.712, 24.588], [0.688, 5.709, 24.643], [10.041, 7.46, 24.222], [4.472, 8.185, 15.85], [1.553, 7.361, 20.168], [3.538, 7.456, 22.631], [6.035, 7.811, 18.945], [9.413, 4.936, 15.225], [8.786, 3.959, 22.64], [7.376, 5.711, 23.125], [5.935, 9.213, 24.644], [6.191, 1.815, 17.031], [7.568, 9.471, 13.97], [9.203, 9.323, 15.992], [1.988, 9.306, 21.01], [7.236, 0.817, 15.521], [7.596, 5.056, 13.186], [5.012, 9.42, 21.106], [3.843, 5.26, 15.294], [9.722, 0.849, 14.479], [6.666, 5.358, 16.919], [4.318, 0.526, 14.045], [1.504, 4.379, 16.671], [0.592, 8.222, 13.882], [9.674, 9.532, 18.619], [8.332, 3.705, 19.994], [9.254, 6.91, 13.421], [4.219, 6.94, 14.435], [10.128, 10.456, 20.485], [2.968, 1.391, 12.014], [8.73, 5.356, 10.374], [6.956, 0.908, 18.59], [8.381, 7.639, 19.647], [5.257, 10.383, 16.7], [3.396, 4.162, 16.928], [2.652, 3.567, 18.773], [7.143, 7.281, 12.722], [6.414, 3.54, 15.618]]}, "structure_after_r2SCAN": {"cell_angstrom": [10.5, 10.5, 30.0], "elements": "O O O Si O O Si O O Si Si Si O O Si Si O Si O Si O Si Si Si O O Si O Si O O O Si Si O O Si O O Si O O Si O O O O O O O O O O Si O Si Si O O Si O O O O O O O O Si O O O O Hf Hf O O O O O O O O Hf Hf O O Hf O O O Hf O O O O Hf Hf O O O O Hf O Hf O O O Hf O Hf Hf O O O O O Hf Hf Hf O O O Hf Hf O O Hf O Hf O O O Hf O Hf O O O O Hf O Hf O O O O O O O O Ce O O Ce O Ce O Ta Ce O O O Ce O Ta O Ce O", "tags": "0110111100111100010000100000110111010111101111010000110011100111100010102121122122212112121111111122221112222122121112211221221112222211211222111111111111111111111111111", "positions_angstrom": [[9.99, 1.163, 5.552], [0.33, 9.282, 11.954], [1.048, 9.924, 15.123], [6.334, 0.602, 7.342], [10.106, 4.564, 12.483], [10.058, 8.273, 20.412], [8.425, 10.438, 14.747], [5.217, 8.354, 13.285], [8.33, 4.993, 8.045], [7.31, 4.896, 9.309], [0.514, 1.9, 9.423], [4.599, 8.777, 10.065], [8.468, 9.368, 10.761], [10.417, 3.072, 10.354], [10.016, 8.405, 7.933], [2.273, 7.023, 7.162], [2.165, 5.665, 6.264], [6.275, 2.405, 10.832], [5.89, 4.426, 8.628], [10.462, 2.546, 6.341], [2.137, 4.033, 8.333], [7.879, 7.685, 6.119], [4.714, 5.986, 10.935], [8.198, 4.75, 6.428], [9.816, 9.944, 7.432], [5.176, 10.099, 6.79], [4.969, 8.501, 7.012], [7.59, 0.715, 6.324], [3.407, 1.2, 10.395], [5.954, 2.985, 12.282], [8.616, 7.689, 7.556], [6.3, 6.466, 14.684], [10.083, 4.589, 10.83], [9.089, 5.239, 13.541], [2.608, 6.528, 8.687], [7.318, 3.342, 10.058], [9.007, 10.452, 6.107], [3.852, 3.191, 13.845], [3.614, 4.922, 10.424], [7.161, 10.188, 10.285], [3.651, 10.082, 10.117], [3.49, 7.952, 6.568], [0.584, 1.003, 15.002], [6.279, 5.994, 10.408], [10.418, 8.415, 9.488], [4.827, 1.958, 10.137], [8.546, 9.016, 5.355], [2.532, 7.246, 13.661], [6.987, 0.029, 8.707], [0.841, 7.789, 7.211], [8.214, 6.169, 5.585], [1.482, 3.083, 5.98], [2.139, 1.644, 9.474], [3.198, 1.786, 13.462], [6.249, 7.796, 6.274], [5.566, 3.624, 7.229], [2.288, 5.175, 9.493], [1.731, 1.742, 14.166], [10.348, 0.538, 9.993], [2.477, 4.132, 6.749], [10.492, 2.224, 7.924], [7.073, 1.018, 11.142], [4.061, 7.48, 10.852], [6.027, 9.125, 10.781], [4.896, 5.823, 12.585], [5.664, 2.043, 7.542], [4.088, 3.887, 6.601], [4.992, 8.235, 8.601], [10.083, 9.573, 10.567], [6.736, 4.058, 6.181], [0.958, 5.378, 10.373], [9.41, 3.754, 5.998], [3.378, 0.551, 22.356], [0.306, 8.975, 16.966], [1.966, 5.808, 22.841], [0.412, 1.649, 16.485], [3.31, 7.756, 19.218], [8.586, 2.309, 24.32], [8.588, 9.305, 24.321], [1.922, 5.725, 20.684], [0.85, 0.558, 22.555], [6.102, 4.059, 22.556], [0.529, 9.309, 24.367], [4.833, 7.524, 20.461], [9.882, 0.557, 23.948], [0.334, 7.346, 15.685], [4.238, 0.233, 18.748], [1.967, 9.308, 22.841], [6.877, 3.698, 18.01], [8.587, 5.809, 24.323], [4.581, 2.185, 20.308], [3.558, 3.962, 20.291], [7.231, 2.211, 20.766], [4.421, 5.21, 17.797], [10.011, 4.219, 18.256], [0.438, 7.142, 18.187], [2.976, 0.61, 20.239], [5.624, 4.167, 13.751], [8.63, 7.552, 22.363], [3.336, 9.306, 24.314], [8.63, 0.553, 22.364], [0.528, 2.309, 24.368], [10.285, 5.625, 16.794], [7.532, 9.566, 20.579], [0.709, 2.511, 18.281], [6.102, 0.56, 22.555], [3.377, 4.055, 22.357], [0.849, 4.058, 22.553], [4.63, 7.558, 23.942], [8.334, 6.322, 17.508], [7.218, 9.309, 22.848], [1.965, 2.309, 22.84], [7.64, 5.875, 20.473], [5.776, 2.308, 24.369], [1.29, 0.719, 19.024], [9.717, 2.098, 19.618], [2.223, 9.211, 17.371], [4.629, 0.557, 23.941], [9.882, 4.057, 23.947], [6.03, 0.619, 20.091], [2.076, 2.409, 20.784], [0.852, 7.557, 22.554], [6.103, 7.559, 22.557], [5.555, 9.933, 14.632], [4.63, 4.058, 23.942], [5.777, 5.808, 24.37], [4.217, 2.552, 16.65], [4.128, 9.059, 17.682], [4.743, 5.535, 20.562], [7.217, 2.309, 22.847], [3.335, 2.306, 24.311], [3.337, 5.809, 24.312], [0.53, 5.807, 24.367], [9.882, 7.557, 23.946], [4.427, 8.226, 15.732], [1.411, 7.473, 19.949], [3.379, 7.554, 22.356], [5.908, 7.863, 18.718], [9.354, 4.967, 15.101], [8.627, 4.056, 22.364], [7.217, 5.809, 22.849], [5.776, 9.31, 24.368], [6.139, 1.876, 16.803], [7.518, 9.476, 13.726], [9.099, 9.416, 15.771], [1.85, 9.398, 20.759], [7.146, 0.858, 15.241], [7.548, 5.053, 13.058], [4.835, 9.554, 20.814], [4.144, 5.296, 15.243], [9.626, 0.926, 14.216], [6.492, 5.455, 16.813], [4.216, 0.585, 13.906], [1.502, 4.629, 16.358], [0.585, 8.199, 13.745], [9.483, 9.585, 18.391], [8.248, 3.833, 19.806], [9.208, 6.907, 13.275], [4.239, 7.001, 14.312], [9.943, 10.528, 20.298], [2.921, 1.501, 11.895], [8.73, 5.347, 10.358], [6.888, 0.986, 18.361], [8.208, 7.764, 19.386], [5.207, 10.45, 16.495], [3.314, 4.17, 16.754], [2.489, 3.535, 18.493], [7.112, 7.321, 12.663], [6.449, 3.601, 15.48]]}, "run_times": ["melt and quench of 2 cells with the learned potential PET-MAD, 64 runs (169 atoms): 2,068 to 5,326 s each on 4 vCPUs (AMD EPYC, Intel Xeon).", "r²SCAN relaxation, 127 runs (169 atoms): 461 to 5,617 s each on 16 vCPUs (AMD EPYC, Intel Xeon).", "HSE06 single point, 4 runs (169 atoms): 771 to 1,297 s each on 16 vCPUs (AMD EPYC, Intel Xeon)."]}